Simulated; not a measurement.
{"film": "amorphous In–Ga oxide (In:Ga = 2:1)", "defect": "one added H", "method": "Plane-wave PAW DFT in VASP 6.6.1, with the potentials In_d, Ga_d_GW, Zn, O and H, at 450 eV, in a periodic amorphous cell of about 72 metal atoms, made self-consistent at the one k-point (¼, ¼, ¼). Each run begins with a rough one in PBEsol, which in a charged cell gives a BRMIX warning, as it starts from neutral atoms. Every run is a single point at a structure that r²SCAN relaxed in our DFT code, in a cell that a learned potential had quenched. A defect's structure is a minimum from a search about one site. It needn't be the lowest there, nor its charge the stable one. The cell has one defect for about 100 O, and a uniform background cancels any charge. Its O are matched to the perfect film's by the least movement, which also names any vacant site, and a distance from the defect is from the nearest of that site and its H. r²SCAN and LAK are meta-GGAs, and HSE06 is a screened hybrid. A shift is a core electron's binding energy, as XPS sees it, less its element's mean in the perfect cell. An initial-state shift has no hole, and is that of the depth of r²SCAN's 1s level, for the metals too. A shift with the hole comes from the cost in total energy of taking an electron from one atom's O 1s, In 3d, Ga 2p or Zn 2p shell and out of the cell, while the valence electrons relax, without spin, and the atoms and the other core electrons are held. That cost less the 1s level's depth is set against its mean over eight O, or two atoms of that metal, drawn at random from the perfect cell, and the difference is added to the initial-state shift. A defect's cell is aligned with the perfect one on the levels of the half of the atoms that lie furthest from the defect. The atoms described are any hydroxyl's O, the nearest metal to any H on metal and, where electrons are trapped, the nearby metal or pair of metals whose spheres gain most s electrons in r²SCAN. Beside an H, those must also match the metals that hold the electrons in our DFT code. If that leaves no O or no metal, the most changed one is added, which is that within 4 Å whose 1s level the defect moves most, up or down. In, Ga and Zn count as bonded to O within 2.65, 2.35 and 2.5 Å, and to H within 2.45, 2.2 and 2.25, and H to O within 1.3.", "film's_making": "The film is modelled by 8 cubic, periodic and stoichiometric cells of 180 atoms, with no surface and no hydrogen of their own. A learned potential cooled each from a melt, at 10 K/ps from 1,900 to 700 K, at no pressure. r²SCAN relaxed the cells to zero pressure, though a cube keeps a shear stress of about 1 GPa, and aged them: it put a vacancy (neutral, and +2) or a proton at each O, or a hydride beside each metal atom, relaxed, undid that and relaxed again, and kept any form that was over 0.04 eV lower with no O–O or metal–metal bond. A wider search can still find lower ones. A sputtered or ALD film isn't made so, and its structure may differ.", "known_errors": "An initial-state shift can have the wrong sign beside a defect: in our first 450 or so defects, r²SCAN's hole added 0.4 to 1.0 eV at a hydroxyl, and took 0.3 to 1.0 eV from a metal with trapped electrons, 0.2 ± 0.1 from a hydride's metal and 0.1 ± 0.2 from an O beside a vacancy. Beside a charged defect that was alone, with no free carriers, the shifts would be roughly 0.2 eV higher for each positive charge and lower for each negative one, which can be 100% of them, and that isn't added. The few drawn atoms leave the zero of the shifts with a hole unsure by about 0.04 eV, or 8% of a shift of 0.5 eV. In five defects' cells, a cutoff of 600 eV or four k-points moved r²SCAN's shifts by at most 0.01 eV, or 2% of their mean size. Between gases, such shifts were within about 5% of those of PySCF with all electrons, though each metal had only two or three gases. No larger cell was tried, and no second code has repeated a film.", "lab_check": "Against hydroxyls' measured O 1s shifts in eight crystalline hydroxides and oxyhydroxides, r²SCAN's were 14% (0.16 eV) off on average, mostly too small, which passes our bar of 25%. LAK's and HSE06's were 12% off. In amorphous InGaZnO₄, ZnGa₂O₄ and ZnAl₂O₄, seven separations of O 1s from a metal's line, less the same in that metal's own oxide, were 92% (0.23 eV) off in r²SCAN, which misses that bar, though the sources themselves scatter by 0.1 to 0.3 eV. The shifts of metal–metal bonds in GaSe and InSe had the right sign and were 33% too small, but are too few for a test. No shift at a vacancy or a hydride was checked.", "series": "XPS shifts: added H atoms in amorphous In–Ga oxide (In:Ga = 2:1)", "cell": {"name": "cell 5, site 160", "atoms_with_no_defect": "In48 Ga24 O108", "side_Å": 13.2, "film's_density_g/cm³": 6.44}, "charge": "−1", "hydrogen_is": "H on metal", "atoms_within_4_Å_of_the_defect_or_described_below,_by_their_numbers_in_this_cell,_xyz_in_Å": "H 180: 0.00 0.00 0.00; In 26: -1.43 -0.05 1.24; In 10: 0.84 1.00 -1.88; O 121: -0.12 2.36 -0.65; O 173: -1.69 -1.96 0.29; O 78: 1.15 -0.90 -2.55; O 110: 2.76 -1.13 0.09; Ga 61: 2.89 0.61 0.75; Ga 62: -1.87 2.18 -1.17; O 96: 2.46 1.78 -0.66; O 73: -0.91 1.63 2.50; O 157: -0.70 -1.56 2.63; In 40: 1.56 -2.51 -1.16; O 162: -2.97 1.12 -0.14; O 115: 2.02 1.03 2.37; O 126: -1.33 1.23 -2.78; Ga 64: -0.87 -3.12 1.52; O 160: 0.80 -3.49 0.80; Ga 49: 0.73 2.29 2.81; In 35: 1.51 3.68 -0.13", "about_this_form": ["This form came from a search for H on metal, which usually isn't the lowest at this charge: in r²SCAN a hydroxyl beside a metal–metal bond is often lower."], "atoms": [{"line": "O 1s of atom 96", "is": "the most changed O within 4 Å", "neighbours_(and_how_many_O_each_metal_has)": "Ga at 1.88 Å (4 O), In at 2.18 Å (5 O), In at 2.19 Å (6 O), In at 2.22 Å (5 O)", "from_the_defect_Å": 3.11, "in_the_perfect_film": "Ga at 1.91 Å (4 O), In at 2.08 Å (5 O), In at 2.17 Å (5 O), In at 2.38 Å (5 O)", "moved_from_there_Å": 0.09, "initial-state_shift_in_r²SCAN_eV": 0.47, "of_which_the_change_from_the_perfect_film_eV": -0.43, "shift_with_the_hole_eV": {"r²SCAN": 0.48, "LAK": 0.47, "HSE06": 0.51}}, {"line": "In 3d of atom 26", "is": "the nearest metal to an H on metal", "neighbours": "O at 2.14, 2.17, 2.17, 2.22 and 2.38 Å; H at 1.89 Å; nearest metal Ga at 3.13 Å", "from_the_defect_Å": 1.89, "in_the_perfect_film": "O at 2.15, 2.16, 2.17, 2.19, 2.28 and 2.34 Å; nearest metal Ga at 3.08 Å", "moved_from_there_Å": 0.15, "initial-state_shift_in_r²SCAN_eV": -0.31, "of_which_the_change_from_the_perfect_film_eV": -0.27, "shift_with_the_hole_eV": {"r²SCAN": -0.48, "LAK": -0.49, "HSE06": -0.51}}], "other_atoms_within_4_Å": {"columns": "the atom (and its neighbours), its distance from the defect in Å, its initial-state shift in r²SCAN, and the change in that from the perfect film, in eV", "rows": ["In 10 (5 O and 1 H, was 5 O) 2.29 0.35 -0.23", "O 121 (In2Ga) 2.45 -0.36 -0.41", "O 173 (In2Ga) 2.60 -0.67 -0.40", "O 78 (In2Ga) 2.93 0.32 0.00", "O 110 (In2Ga) 2.98 0.10 -0.10", "Ga 61 (4 O) 3.05 0.14 -0.10", "Ga 62 (4 O) 3.10 0.06 -0.20", "O 73 (In2Ga) 3.12 -0.47 -0.05", "O 157 (InGa2) 3.13 -0.53 -0.18", "In 40 (6 O) 3.17 0.42 0.06", "O 162 (In3Ga) 3.17 0.38 0.12", "O 115 (InGa2) 3.28 0.29 0.00", "O 126 (In2Ga2) 3.32 0.81 -0.06", "Ga 64 (5 O) 3.58 -0.49 -0.15", "O 160 (InGa2) 3.67 -0.13 -0.06", "Ga 49 (4 O) 3.70 0.09 -0.04", "In 35 (6 O, was 5 O) 3.98 0.12 -0.20"]}, "initial-state_shifts_in_r²SCAN_of_the_cell's_108_O": {"mean_change_from_the_perfect_film_of_the_11_within_4_Å_eV": -0.14, "greatest_eV": {"here": 0.9, "at_the_same_sites_in_the_perfect_film": 0.93}, "number_over_+0.8_eV": {"here": 2, "at_the_same_sites_in_the_perfect_film": 5}}, "rough_addition_to_the_shifts_beside_the_defect_if_it_were_alone,_with_no_background_or_free_carriers,_as_a_point_charge_in_the_film's_calculated_static_permittivity_eV": -0.17, "mean_seconds_for_one_hole_on_16_vCPUs,_with_the_last_two_starting_from_r²SCAN's_orbitals": {"the start in PBEsol": 268, "r²SCAN": 356, "LAK": 498, "HSE06": 2382}, "run_times": ["r²SCAN ground state, with core levels and field gradients, in VASP, 2 runs (180 to 181 atoms): 672 to 900 s each on 16 vCPUs (AMD EPYC).", "single points with a core hole in r²SCAN, then LAK, then HSE06, in VASP, 2 runs (181 atoms): 2,708 to 4,305 s each on 16 vCPUs (AMD EPYC).", "LAK ground state, with core levels and field gradients, in VASP (181 atoms): 860 s on 16 vCPUs (AMD EPYC).", "HSE06 ground state, with core levels and field gradients, in VASP (181 atoms): 2,177 s on 16 vCPUs (Intel Xeon)."]}